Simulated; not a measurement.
{"film": "amorphous Ga–Zn oxide (Ga:Zn = 1:1)", "defect": "one H in an oxygen vacancy", "method": "Plane-wave PAW DFT in VASP 6.6.1, with the potentials In_d, Ga_d_GW, Zn, O and H, at 450 eV, in a periodic amorphous cell of about 72 metal atoms, made self-consistent at the one k-point (¼, ¼, ¼). Each run begins with a rough one in PBEsol, which in a charged cell gives a BRMIX warning, as it starts from neutral atoms. Every run is a single point at a structure that r²SCAN relaxed in our DFT code, in a cell that a learned potential had quenched. A defect's structure is a minimum from a search about one site. It needn't be the lowest there, nor its charge the stable one. The cell has one defect for about 100 O, and a uniform background cancels any charge. Its O are matched to the perfect film's by the least movement, which also names any vacant site, and a distance from the defect is from the nearest of that site and its H. r²SCAN and LAK are meta-GGAs, and HSE06 is a screened hybrid. A hyperfine coupling, as ESR or ENDOR sees it, is between the cell's one unpaired electron and a nucleus, with the atoms at rest, scalar relativity and no spin–orbit coupling. It has an isotropic (Fermi contact) part and a dipolar one, and its principal values include both. The core's polarisation is included for O, and left out for the metals. The nuclear g-factors are 5.586 for ¹H, −0.758 for ¹⁷O, 1.231 for ¹¹⁵In, 1.344 for ⁶⁹Ga and 0.350 for ⁶⁷Zn, from PySCF's table. An atom's spin is that within its own sphere, so the atoms' spins add up to less than one, and H's small sphere holds only about 37% of a neutral H atom's. The spread is the share of the atoms over which the spin lies, by the participation ratio of their spins' sizes. The pattern's standard deviation is that in field of all the ESR lines together, resolved splittings included, from the couplings of all the cell's In, Ga and H, taken as those isotopes, over all directions, at a g of 2 and in a much greater field. It isn't one line's width, and where one nucleus gives most of it, ESR may see separate lines. In, Ga and Zn count as bonded to O within 2.65, 2.35 and 2.5 Å, and to H within 2.45, 2.2 and 2.25, and H to O within 1.3.", "film's_making": "The film is modelled by 8 cubic, periodic and stoichiometric cells of 162 atoms, with no surface and no hydrogen of their own. A learned potential cooled each from a melt, at 10 K/ps from 1,900 to 700 K, at no pressure. r²SCAN relaxed the cells to zero pressure, though a cube keeps a shear stress of about 1 GPa, and aged them: it put a vacancy (neutral, and +2) or a proton at each O, or a hydride beside each metal atom, relaxed, undid that and relaxed again, and kept any form that was over 0.04 eV lower with no O–O or metal–metal bond. A wider search can still find lower ones. A sputtered or ALD film isn't made so, and its structure may differ.", "known_errors": "Such a form is almost never the stable one, and many sites have none. Of about 2,100, 99% lay over the mean of the two neighbouring charges in HSE06, and a neutral H atom by 1.7 to 3.2 eV. In eight small radicals in r²SCAN, each element's largest principal values were on average within 3% of those of PySCF with all electrons. In another, whose spin lies in a p orbital of O, r²SCAN's isotropic part there was 50% too large, and HSE06's 4%. At a Zn with spin in its d shell, the core's term that is left out can exceed the isotropic coupling. In six defects' cells in r²SCAN, four k-points moved the largest isotropic coupling by at most 3%, though in three the gap closed, so a larger cell, which wasn't tried, might not hold the electron so. LAK's and HSE06's values are at r²SCAN's structure, and would differ at their own. No second code has repeated a film.", "lab_check": "Against the largest principal values at ten nuclei, of interstitial Zn in ZnSe, H in CaF₂, muonium in MgO and the radicals ZnH, GaO and InO, HSE06's median miss was 5%, with eight within 30%, which passes our bars of 15% and three quarters. r²SCAN's was 5%, and LAK's 6%. But the only Ga and In among them, in GaO and InO, were 46 and 68% too small in HSE06, 30 and 44% in r²SCAN, and 10 and 12% in LAK. We found no measured coupling of a vacancy, or in a film.", "series": "Hyperfine couplings: single H atoms in oxygen vacancies in amorphous Ga–Zn oxide (Ga:Zn = 1:1)", "cell": {"name": "cell 2, site 102, from a later search", "atoms_with_no_defect": "Ga36 Zn36 O90", "side_Å": 12.53, "film's_density_g/cm³": 5.17}, "charge": "0", "hydrogen_is": "H on metal", "metals_about_the_vacant_site_in_the_perfect_film": "Ga3", "atoms_within_4_Å_of_the_defect_or_described_below,_by_their_numbers_in_this_cell,_xyz_in_Å": "the vacant site: 0.33 -0.11 -0.25; H 161: 0.00 0.00 0.00; Ga 23: 1.00 0.81 -1.31; Ga 24: -0.75 0.64 1.34; Ga 19: 1.62 -1.54 -0.57; O 142: -2.28 1.18 0.48; O 107: -0.35 2.11 -1.57; O 130: 1.22 -2.25 1.05; O 101: 0.29 2.15 1.61; O 109: -0.61 -0.69 2.61; O 139: 0.94 -0.12 -2.96; O 126: 2.36 1.88 -0.78; O 108: 0.74 -2.62 -1.81; Zn 64: -2.32 1.38 -1.45; O 133: -1.46 -2.70 0.12; O 104: 2.50 0.00 1.95; Zn 36: 2.45 1.82 1.15; Ga 9: 1.25 -1.27 2.67; O 110: 3.43 -1.27 -0.77; Zn 71: -0.19 3.39 0.09; Zn 46: -1.61 -2.31 2.03; Ga 29: -0.13 -1.73 -3.35; Ga 25: -0.46 -3.79 -0.93; O 78: -1.85 -2.32 -2.70; Ga 5: 4.24 -2.15 -2.17", "about_this_form": ["In r²SCAN this form's highest filled level lies over the conduction edge or within 0.3 eV of it, so in a larger cell the band may take its electrons."], "electrons": "one more than O²⁻, OH⁻, H⁻ and H₂ need", "spin's_spread": {"r²SCAN": 0.052, "LAK": 0.05, "HSE06": 0.048}, "atom_with_the_most_spin_in_its_sphere": {"r²SCAN": "Ga 19", "LAK": "Ga 19", "HSE06": "Ga 19"}, "nuclei,_which_are_any_H_and_the_atoms_with_the_most_spin_or_contact_density": [{"nucleus": "¹H of atom 161", "neighbours_(and_how_many_O_each_metal_has)": "Ga at 1.66 Å (3 O), Ga at 1.83 Å (3 O); nearest O at 2.61 and 2.65 Å", "spin_in_s,_p_and_d": {"r²SCAN": "0.030 0.006 0.000", "LAK": "0.026 0.006 0.000", "HSE06": "0.029 0.006 0.000"}, "isotropic_coupling_MHz": {"r²SCAN": 121, "LAK": 103, "HSE06": 114}, "principal_values_MHz": {"r²SCAN": [108, 110, 145], "LAK": [89, 91, 129], "HSE06": [100, 102, 140]}}, {"nucleus": "⁶⁹Ga of atom 19", "neighbours": "O at 1.82, 1.84 and 1.87 Å; nearest metal Ga at 2.54 Å", "from_the_defect_Å": 1.95, "in_the_perfect_film": "O at 1.80, 1.84, 1.85 and 1.86 Å; nearest metal Ga at 2.88 Å", "moved_from_there_Å": 0.22, "spin_in_s,_p_and_d": {"r²SCAN": "0.085 0.096 0.013", "LAK": "0.089 0.103 0.013", "HSE06": "0.088 0.102 0.015"}, "isotropic_coupling_MHz": {"r²SCAN": 1661, "LAK": 1720, "HSE06": 1689}, "principal_values_MHz": {"r²SCAN": [1595, 1597, 1791], "LAK": [1648, 1649, 1863], "HSE06": [1620, 1621, 1825]}}, {"nucleus": "⁶⁹Ga of atom 23", "neighbours": "O at 1.81, 1.89 and 1.89 Å; H at 1.83 Å; nearest metal Ga at 2.54 Å", "from_the_defect_Å": 1.55, "in_the_perfect_film": "O at 1.79, 1.85, 1.85 and 1.85 Å; nearest metal Ga at 2.88 Å", "moved_from_there_Å": 0.33, "spin_in_s,_p_and_d": {"r²SCAN": "0.042 0.046 0.019", "LAK": "0.042 0.050 0.019", "HSE06": "0.044 0.050 0.021"}, "isotropic_coupling_MHz": {"r²SCAN": 827, "LAK": 799, "HSE06": 857}, "principal_values_MHz": {"r²SCAN": [782, 790, 909], "LAK": [750, 758, 889], "HSE06": [809, 817, 945]}}, {"nucleus": "⁶⁹Ga of atom 24", "neighbours": "O at 1.83, 1.84 and 1.85 Å; H at 1.66 Å; nearest metal Ga at 3.05 Å", "from_the_defect_Å": 1.66, "in_the_perfect_film": "O at 1.83, 1.84, 1.86 and 1.87 Å; nearest metal Ga at 3.04 Å", "moved_from_there_Å": 0.19, "spin_in_s,_p_and_d": {"r²SCAN": "0.032 0.049 0.011", "LAK": "0.033 0.050 0.010", "HSE06": "0.032 0.051 0.012"}, "isotropic_coupling_MHz": {"r²SCAN": 628, "LAK": 600, "HSE06": 600}, "principal_values_MHz": {"r²SCAN": [592, 594, 698], "LAK": [564, 566, 671], "HSE06": [563, 565, 672]}}, {"nucleus": "¹⁷O of atom 139", "neighbours_(and_how_many_O_each_metal_has)": "Ga at 1.85 Å (4 O), Ga at 1.89 Å (3 O), Ga at 1.97 Å (5 O)", "from_the_defect_Å": 2.77, "in_the_perfect_film": "Ga at 1.84 Å (4 O), Ga at 1.85 Å (4 O), Ga at 2.01 Å (5 O)", "moved_from_there_Å": 0.12, "spin_in_s,_p_and_d": {"r²SCAN": "0.008 0.069 0.000", "LAK": "0.008 0.071 0.000", "HSE06": "0.009 0.067 0.000"}, "isotropic_coupling_MHz": {"r²SCAN": -76, "LAK": -77, "HSE06": -75}, "principal_values_MHz": {"r²SCAN": [-62, -62, -105], "LAK": [-63, -64, -105], "HSE06": [-61, -61, -103]}}, {"nucleus": "¹⁷O of atom 110", "neighbours_(and_how_many_O_each_metal_has)": "Ga at 1.84 Å (3 O), Ga at 1.84 Å (4 O), Zn at 2.03 Å (4 O)", "from_the_defect_Å": 3.35, "in_the_perfect_film": "Ga at 1.85 Å (4 O), Ga at 1.85 Å (4 O), Zn at 2.05 Å (4 O)", "moved_from_there_Å": 0.24, "spin_in_s,_p_and_d": {"r²SCAN": "0.008 0.057 0.000", "LAK": "0.008 0.060 0.000", "HSE06": "0.008 0.055 0.000"}, "isotropic_coupling_MHz": {"r²SCAN": -69.8, "LAK": -70.9, "HSE06": -67.4}, "principal_values_MHz": {"r²SCAN": [-57.9, -58.2, -93.1], "LAK": [-59.4, -59.7, -93.7], "HSE06": [-55.8, -55.9, -90.5]}}, {"nucleus": "⁶⁹Ga of atom 5", "neighbours": "O at 1.80, 1.84, 1.87 and 1.91 Å; nearest metal Zn at 3.09 Å", "from_the_defect_Å": 4.81, "in_the_perfect_film": "O at 1.80, 1.85, 1.87 and 1.92 Å; nearest metal Zn at 3.17 Å", "moved_from_there_Å": 0.15, "spin_in_s,_p_and_d": {"r²SCAN": "0.002 0.002 0.001", "LAK": "0.002 0.002 0.001", "HSE06": "0.002 0.002 0.001"}, "isotropic_coupling_MHz": {"r²SCAN": 40.7, "LAK": 33.5, "HSE06": 31.4}, "principal_values_MHz": {"r²SCAN": [38.8, 39.3, 44.2], "LAK": [31.5, 31.8, 37.1], "HSE06": [29.5, 29.9, 34.9]}}], "ESR_pattern's_standard_deviation_mT": {"whole": {"r²SCAN": 78.5, "LAK": 79.7, "HSE06": 79.6}, "without_the_nucleus_that_adds_most": {"r²SCAN": 41.7, "LAK": 40.2, "HSE06": 42.0}}, "run_times": ["r²SCAN single point with spin, and hyperfine couplings, in VASP (162 atoms): 1,527 s on 16 vCPUs (AMD EPYC).", "LAK single point with spin, and hyperfine couplings, in VASP (162 atoms): 1,974 s on 16 vCPUs (AMD EPYC).", "HSE06 single point with spin, and hyperfine couplings, in VASP (162 atoms): 3,552 s on 32 vCPUs (AMD EPYC)."]}